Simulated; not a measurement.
{"material": "amorphous Zr₀.₆Mg₀.₄O₁.₆ on GaN", "family": "amorphous insulators on GaN and silicon carbide", "design": {"channel": "GaN", "host": "Zr", "guest": "Mg", "share": 0.4, "nitrogen": 0}, "what": "band alignment of amorphous Zr₀.₆Mg₀.₄O₁.₆ on GaN(0001)", "method": "The line-up is the mean of 10 stacks in r²SCAN, and the insulator's edges are the median of 6 vibrating cells in dielectric-dependent PBE0. All were quenched with the learned potential PET-MAD. The channel's edges are HSE06's, with spin–orbit coupling. The code is our DFT code, but for the channel's lattice and spin–orbit shift and the permittivity, which are VASP's. The interfaces are abrupt, with no interlayer. A stack has a gap if r²SCAN gives it over 0.3 eV at its one k-point. The others are averaged in, and the barriers are unsound if they are the majority. The optical permittivity is from r²SCAN in VASP.", "check_against_measurements": {"summary": "Barriers for holes were compared with 18 photoemission values from three groups, mostly of simple oxides on GaN. A change of insulator within one group's values was 0.63 eV off, against 1.03 eV for predicting no change, but among the metal oxides alone it was hardly better than predicting no change. Barriers for electrons failed the same check (1.6 eV off, no better than no change), and oxynitrides, the interface's own dipole and the other properties are unchecked.", "properties": {"barrier for holes": {"bar": "missed, with an error in a change of 0.63 eV, where 0.5 was allowed and predicting no change gives 1.03", "least_change_taken_as_resolved": "0.65 eV"}}, "failed": {"barrier for electrons": "an error in a change of 1.63 eV, against a bar of 0.50 and 1.60 for predicting no change"}}, "known_limit": "Against 12 measured cases on GaN and SiC, ten of this method's conduction edges were within about 0.8 eV, as often high as low. MgO's was about 3 eV too low, and that of an oxide of Al and Ti 1.5 eV too high. So a change in the barrier for electrons between insulators was no better than predicting none.", "caveats": ["By our own rule, a cell is partly crystallised if its cations' strongest Bragg peak is over half a perfect crystal's. Glassy ones have 0.15 to 0.4 of it, and some lie between.", "The hybrid's gaps of these glasses can miss those of real films by about 2 eV either way. Silica's is 9.9 eV against a measured 8.9 (Afanas'ev and Stesmans, 2000), and MgO's barriers on GaN are 2.3 eV for holes and 0.1 for electrons, against a measured 1.2 and 2.8 (Supardan and colleagues, 2019)."], "against_photoemission": "This very pair wasn't compared. In the check's ZrO₂ on GaN, the insulator's conduction edge over the channel's valence edge is 0.32 eV below one group's measured value, and the barrier for holes is 0.75 eV above one group's measured value. This design may miss by another amount.", "percent_of_stacks_with_a_gap": 100.0, "channel_gap_ev": 3.154, "values": {"electron_barrier_ev": 1.603, "hole_barrier_ev": 1.246, "insulator_gap_ev": 6.003, "density_g_cm3": 4.557, "optical_permittivity": 3.911}, "standard_errors_of_sampling": {"electron_barrier_ev": 0.078, "hole_barrier_ev": 0.081, "insulator_gap_ev": 0.079, "density_g_cm3": 0.031, "optical_permittivity": 0.044}, "partly_crystallised_but_counted_with_the_rest": {"stacks": "0 of 10", "cells_of_the_glass": "0 of 6"}, "definitions": "The barrier for holes is the channel's valence edge less the insulator's, and that for electrons is the insulator's conduction edge less the channel's. By our own rule, the glass's valence edge passes over one filled level for every 20 anions, which in oxides usually puts it 0.2 to 0.7 eV under the highest, and with nitrogen can put it further. Its conduction edge passes over up to as many empty levels that are spread over fewer than ten atoms.", "run_times": ["r²SCAN and HSE06 on the channel's crystal in our DFT code (4 atoms): 11 s on 16 vCPUs (Intel Xeon).", "melt, quench and vibrations of the glass with PET-MAD, 6 runs (104 atoms): 2,075 to 2,590 s each on 4 vCPUs (AMD EPYC).", "r²SCAN relaxation of the glass in our DFT code, 6 runs (104 atoms): 105 to 315 s each on 16 vCPUs (AMD EPYC, Intel Xeon).", "levels of the glass in our DFT code, once with HSE06 and twice with dielectric-dependent PBE0, 6 runs (104 atoms): 206 to 474 s each on 16 vCPUs (AMD EPYC, Intel Xeon).", "melt and quench of the insulator on the channel with PET-MAD, 10 runs (294 atoms): 621 to 2,118 s each on 16 vCPUs (AMD EPYC, Intel Xeon).", "r²SCAN relaxation of the stack in our DFT code, 10 runs (384 atoms): 362 to 664 s each on 16 vCPUs (AMD EPYC, Intel Xeon)."]}